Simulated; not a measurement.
{"formula": "PdS", "space_group": "P4_2/m", "property": "point defect", "of": {"defect": "interstitial Li"}, "method": {"name": "HSE06 supercell at one k-point, with the atoms held where r²SCAN left them after a search in PBEsol, and corrected for its size", "program": "VASP 6.6.1, with our DFT code for the band gap and the permittivities, and pydefect 0.10.1 for the correction", "known_error": "This sort of defect wasn't checked systematically, but donors' levels deeper than 0.1 eV were 0.3 eV from measured ones on average, and anion vacancies' 0.5 eV."}, "notes": ["This method can miss carriers that trap themselves on low-spin Co in its oxides, so it may miss one on Pd here, and a shallow level may in truth be deep.", "Only its likeliest places were calculated, so a lower one may have been missed. Only the nearest neighbours are listed, so longer bonds may be left out.", "A shallow level's depth isn't the hybrid's own, since the model takes its mass and permittivity from the study in r²SCAN."], "caution": "Some of these results are doubtful; see the notes after them.", "structure": {"cell": {"a": 6.474, "c": 6.636}, "sites": [["Pd", "2c", 0, 0.5, 0], ["Pd", "2e", 0, 0, 0.25], ["Pd", "4j", 0.4681, 0.2573, 0], ["S", "8k", 0.193, 0.3079, 0.2287]], "relaxed_in": "r²SCAN", "starting_structure": "a measured one from the Crystallography Open Database"}, "values": {"host_band_gap_eV": 0.85, "stable_charges": [1, 0], "transition_levels": [{"charges": "+1/0", "above_valence_band_eV": 0.83, "below_conduction_band_eV": 0.02, "kind": "shallow donor"}]}, "ground_state": {"method": "r²SCAN", "program": "our DFT code", "energy_above_hull_meV_per_atom": 0, "magnetic_order": "none"}, "notes_on_the_results": {"notes": ["Charges from +1 to −1 were calculated, in a supercell of 64 atoms whose images lie 11.3 Å apart. There, at one mean-value k-point, away from Γ, VASP relaxed seven defect structures with PBEsol, and then, with r²SCAN, the best at each charge that the defect held. A relaxation stops, often at its first step in the second functional, once it is predicted to gain under 4 meV more in the first or 8 meV in the second, and that gain is counted. One that runs out of steps may have up to 50 meV left. The size correction (after Kumagai and Oba) uses a static permittivity of 18 to 20 by axis, from our DFT code's perturbation theory with r²SCAN. That functional gives this crystal a direct gap of only 0.29 eV, so the permittivity is a rough one, from a coarse k-mesh that avoids the points of high symmetry.", "VASP then ran HSE06 on two of the defect's structures and on the perfect cell, with the atoms held. Those are the states that were stable in r²SCAN or might become so, and the hybrid hasn't tested any other charge. The valence-band top is the perfect cell's highest level, moved by r²SCAN's step from its k-point to the true top, and the gap of 0.9 eV is HSE06's by our DFT code.", "As the Fermi level rises through the gap, the defect's charge goes from +1 to 0. (+1/0) is shallow: no deeper state of its electron was found, and a hydrogen-like model with a calculated band mass of 0.41 free-electron masses binds it by roughly 0.016 eV. No negative state was found to be stable in the gap.", "Counting from the valence-band top, the study from r²SCAN's energies, in the same gap, has (+1/0) shallow, about 0.016 eV from the conduction-band bottom by a hydrogen-like model.", "At a charge of +1, it has 4 S at 2.32 to 2.60 Å and 4 Pd at 2.40 to 2.55 Å.", "In HSE06 some of the charge is in a band at a charge of 0, so that state is left out.", "These further numbers aren't settled. A state at a charge of 0 isn't counted, since some of the charge is in a band. If it is counted, then by HSE06's own states, at +1 and 0, (+1/0) lies 0.20 eV inside the conduction band. The energy of so spread an electron depends on the cell. At its one k-point, the perfect crystal's lowest empty level lies 0.49 eV above the conduction-band bottom, and the electron gains up to 0.12 eV by exchange with itself.", "The remaining notes are on the crystal's structure and ground state.", "In r²SCAN, a gap as narrow as this crystal's is often half the real one, or less."]}, "run_times": {"this_property": ["Our DFT code, r²SCAN single point (16 atoms, 36 k-points): 7 s on 4 vCPUs (Intel Xeon 6975P-C).", "Our DFT code, HSE06 single point with band energies (16 atoms, 54 k-points, bands at 4 k-points): 82 s on 16 vCPUs (AMD EPYC).", "Our DFT code, HSE06 single point (16 atoms, 54 k-points): 77 s on 16 vCPUs (Intel Xeon).", "Our DFT code, r²SCAN single point with band energies (16 atoms, 5×5×5 k-mesh, bands at 4 k-points): 16 s on 4 vCPUs (Intel Xeon Platinum 8488C).", "Our DFT code, r²SCAN DFPT permittivity and Born charges with their ground state (16 atoms, 32 k-points): 11 min on 4 vCPUs (Intel Xeon Platinum 8488C).", "Our DFT code, r²SCAN DFPT Γ-point phonons with their ground state (16 atoms, 32 k-points): 68 min on 4 vCPUs (Intel Xeon Platinum 8259CL).", "pydefect, finite-size charge corrections, 8 runs: 2 to 3 s each on 4 vCPUs (AMD EPYC), summing to 17 s.", "Its runs, timed or not, include those on the perfect crystal, and the semilocal search for the defect's structures."]}}